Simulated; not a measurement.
{"formula": "BiNbO4", "space_group": "C2/c", "property": "refractive index and optical absorption", "method": {"name": "r²SCAN by independent particles, moved to HSE06's gap, without excitons, local fields, phonons or spin–orbit coupling", "program": "dft", "known_error": "In our tests on 54 crystals with direct gaps over 1.2 eV, it missed the refractive index measured below the gap by 3% on average, while Abbe numbers were about a quarter too high, and absorption near the edge was often only half the measured."}, "notes": ["If p, d or f levels of Bi form a band edge, spin–orbit coupling mixes them, which can brighten a weak or forbidden transition, though not one that parity forbids, and can shrink the spread between polarisations.", "The onsets share the error of HSE06's gap. In our tests on 25 oxides of early transition metals to which it gave 2 to 4 eV, HSE06 missed the measured gap, mostly an edge of absorption, by 0.4 eV on average, and was usually too wide.", "Coordinates of k are in the reciprocal axes of the conventional cell."], "caution": "Some of these results are doubtful; see the notes after them.", "structure": {"cell": {"a": 12.155, "b": 4.968, "c": 5.635, "beta": 100.46}, "sites": [["Bi", "4e", 0, 0.2198, 0.25], ["Nb", "4c", 0.25, 0.25, 0], ["O", "8f", 0.0967, 0.0898, 0.9519], ["O", "8f", 0.1979, 0.5178, 0.7391]], "relaxed_in": "r²SCAN", "starting_structure": "a calculated one from the Open Quantum Materials Database"}, "values": {"refractive_index_at_long_wavelengths": 2.36, "electronic_permittivity": 5.59, "refractive_index_at_589_nm": 2.47, "refractive_index_at_589_nm_by_polarisation": {"at 49° from a": 2.38, "along b": 2.41, "at 38° from c": 2.61}, "birefringence_at_long_wavelengths": 0.191, "birefringence_at_589_nm": 0.225, "abbe_number": 18, "onset_of_direct_absorption_at_1_per_μm_eV": 3.99, "onset_above_band_gap_eV": 0.66, "onset_of_direct_absorption_at_10_per_μm_eV": 4.28, "direct_absorption_at_589_nm_per_μm": 0, "efficiency_of_an_ideal_solar_cell_0.5_μm_thick_by_direct_absorption_percent": 0.1}, "ground_state": {"method": "r²SCAN", "program": "dft", "energy_above_hull_meV_per_atom": 21, "magnetic_order": "none"}, "notes_on_the_results": {"notes": ["Every transition is moved up by 0.84 eV, which makes the least direct gap 3.38 eV, as in HSE06. The band gap in HSE06 is 3.33 eV, and without phonons nothing is absorbed between the two.", "The transition across r²SCAN's least direct gap, at the zone-boundary point k = (1, 0, 0), is forbidden or nearly so: its Kane energy 2|p|²/m is under 0.01 eV. The first transition at that point whose mean Kane energy is 1 eV or more lies 0.71 eV higher.", "Direct absorption that is under 1 per μm, but can still matter in a thick piece, begins at the least direct gap of 3.38 eV.", "Some polarisation reaches 1 per μm at 3.95 eV, and at 4.05 eV all of them do, a spread of 0.10 eV. The first polarisation lies at 10° from a and the last along b, 90° apart.", "Up to 10 eV, the mean ε₂, smoothed by 0.1 eV, has a peak of 9.4 at 5.4 eV.", "Spin–orbit coupling, which is left out, narrows the least direct gap by 0.06 eV, and may move the onsets by as much.", "The remaining notes are on the crystal's structure and ground state.", "The crystal's relaxation moved far from the starting structure.", "The crystal lies 21 meV per atom above another structure of this formula, a measured one (COD 1532718) in space group Pnna.", "Without spin–orbit coupling, a wide gap in r²SCAN of an oxide of Bi is typically within about 10% of the measured edge of absorption."]}, "run_times": {"this_property": ["HSE06 single point with band energies (12 atoms, 60 k-points, bands at 5 k-points): 19 s on 16 vCPUs (AMD EPYC).", "r²SCAN single point with independent-particle optics (12 atoms, 96 k-points, 48-point k-mesh for the optics, 99 bands, k·p interpolation between the k-points): 50 s on 4 vCPUs (AMD EPYC).", "r²SCAN single point with independent-particle optics (12 atoms, 96 k-points, 1 k-point for the optics, 30 empty bands): 15 s on 4 vCPUs (AMD EPYC).", "Together these used 9.4 vCPU-minutes."]}}